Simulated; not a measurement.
{"formula": "C16H17F3N2O2", "space_group": "P-1", "property": "spin–orbit splittings at the band edges", "method": {"name": "r²SCAN with spin–orbit coupling", "program": "dft", "known_error": "In our tests on 11 semiconductors with no atom heavier than tellurium, r²SCAN's split-off energies were typically 5% under the measured ones (in Carrier and Wei, arXiv:cond-mat/0403409), while its gaps are usually too narrow, and its spin splittings have had only one test against measurement (Sakano et al., arXiv:1205.3005)."}, "notes": ["The bands, and so the gap, were made self-consistent with spin–orbit coupling, with no atom moved.", "The crystal has an inversion, which with time reversal keeps every level twofold, so no band's spins are split.", "Coordinates of k are in the reciprocal axes of the conventional cell.", "The remaining notes are on the crystal's structure and ground state.", "In a crystal of molecules, the gap in r²SCAN+rVV10 was typically 35 to 45% narrower than by G₀W₀ in our tests."], "values": {"r²SCAN_gap_without_the_coupling_eV": 2.53, "r²SCAN_gap_with_the_coupling_eV": 2.53, "valence_top_at": "zone-boundary point k = (0.5, 0, −0.5)", "conduction_bottom_at": "Γ", "valence_spin_splitting_meV": 0, "valence_spin_splitting_coefficient_α_eV_Å": 0, "conduction_spin_splitting_meV": 0, "conduction_spin_splitting_coefficient_α_eV_Å": 0}, "structure": {"cell": {"a": 8.929, "b": 9.39, "c": 10.172, "alpha": 74.4, "beta": 87.4, "gamma": 61.73}, "sites": [["C", "2i", 0.0532, 0.155, 0.2285], ["C", "2i", 0.0867, 0.1715, 0.0914], ["C", "2i", 0.1159, 0.8184, 0.7266], ["C", "2i", 0.1843, 0.1041, 0.3283], ["C", "2i", 0.1571, 0.9544, 0.731], ["C", "2i", 0.1945, 0.5537, 0.6654], ["C", "2i", 0.2191, 0.5261, 0.2449], ["C", "2i", 0.2203, 0.6979, 0.6698], ["C", "2i", 0.2489, 0.1406, 0.0549], ["C", "2i", 0.2417, 0.4931, 0.5432], ["C", "2i", 0.2374, 0.3355, 0.5446], ["C", "2i", 0.3013, 0.4936, 0.1146], ["C", "2i", 0.347, 0.07, 0.2917], ["C", "2i", 0.3505, 0.7039, 0.2386], ["C", "2i", 0.3797, 0.0882, 0.1549], ["C", "2i", 0.428, 0.6603, 0.1104], ["H", "2i", 0.0151, 0.7903, 0.9854], ["H", "2i", 0.0879, 0.6311, 0.2206], ["H", "2i", 0.1579, 0.0898, 0.4347], ["H", "2i", 0.1206, 0.3583, 0.4921], ["H", "2i", 0.2126, 0.4146, 0.3038], ["H", "2i", 0.2206, 0.4741, 0.0517], ["H", "2i", 0.2299, 0.8226, 0.21], ["H", "2i", 0.244, 0.2663, 0.6511], ["H", "2i", 0.2717, 0.1603, 0.9475], ["H", "2i", 0.3325, 0.6998, 0.6264], ["H", "2i", 0.3457, 0.2573, 0.4964], ["H", "2i", 0.427, 0.3802, 0.1409], ["H", "2i", 0.4485, 0.0288, 0.37], ["H", "2i", 0.4358, 0.7191, 0.3001], ["H", "2i", 0.4408, 0.7662, 0.0449], ["H", "2i", 0.4455, 0.4517, 0.8651], ["H", "2i", 0.5067, 0.0626, 0.1268], ["O", "2i", 0.1351, 0.4892, 0.7598], ["O", "2i", 0.3203, 0.6321, 0.0341], ["N", "2i", 0.2865, 0.5866, 0.4486], ["N", "2i", 0.3175, 0.5702, 0.3237], ["F", "2i", 0.0394, 0.1061, 0.6498], ["F", "2i", 0.1571, 0.9745, 0.8572], ["F", "2i", 0.3104, 0.9289, 0.6871]], "relaxed_in": "r²SCAN+rVV10", "starting_structure": "a measured one from the Crystallography Open Database"}, "ground_state": {"method": "r²SCAN+rVV10", "program": "dft", "energy_above_hull_meV_per_atom": 311, "magnetic_order": "none"}, "notes_on_the_results": {"notes": ["Without the coupling, neither edge is a threefold level that lies clear of the other bands, so no split-off energy is given.", "The remaining notes are on the crystal's structure and ground state.", "Its volume ends 8% smaller than in the measured structure from which it began. The calculation leaves out thermal and zero-point expansion."]}, "run_times": {"this_property": ["r²SCAN single point, 2 runs (80 atoms): 6 s (18 k-points) and 50 s (64 k-points) on 16 vCPUs.", "r²SCAN single point with band energies, 2 runs (80 atoms, 18 k-points): 7 s (bands at 14 k-points) and 33 s (bands at 64 k-points) on 16 vCPUs.", "r²SCAN+SOC single point with band energies (80 atoms, 18 k-points, with a search for the band edges over many further k-points): 20 s on 16 vCPUs (AMD EPYC).", "Together these used 31 vCPU-minutes."]}}